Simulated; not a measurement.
{"formula": "Y2MgRu2", "space_group": "P4/mbm", "property": "Bader charges", "method": {"name": "r²SCAN, with Bader's analysis of the density", "program": "our DFT code", "known_error": "In our tests on over 100 crystals, our DFT code's and VASP's mean charges of an element differed by 0.01 e in the median, and by about 0.3 e at most, in perchlorates, where our DFT code's match a calculation with all the electrons."}, "notes": ["A Bader charge is not an oxidation state: in a salt it's usually smaller, and in an alloy it also counts how the atoms share the space.", "Our own script averages the atoms' charges, and gives any maximum of the density on a bond between two like atoms of a non-metal or metalloid to those atoms.", "Electrons between the atoms, as in an electride, count as an atom's unless the density has a maximum there."], "caution": "The crystal's structure or ground state is in some doubt; see the notes after the results.", "values": {"mean_charges_e": {"Y": 1.53, "Mg": 1.38, "Ru": -2.22}, "mean_basin_volumes_Å3": {"Y": 16.3, "Mg": 7.9, "Ru": 32.4}}, "structure": {"cell": {"a": 7.103, "c": 4.18}, "sites": [["Y", "4g", 0.1751, 0.6751, 0], ["Mg", "2b", 0, 0, 0.5], ["Ru", "4h", 0.3747, 0.8747, 0.5]], "relaxed_in": "r²SCAN", "starting_structure": "a calculated one from the Alexandria database"}, "ground_state": {"method": "r²SCAN", "program": "our DFT code", "energy_above_hull_meV_per_atom": 68, "magnetic_order": "ferromagnetic", "kind_of_order_is_decided_in_this_method": false}, "notes_on_the_results": {"notes": ["The remaining notes are on the crystal's structure and ground state.", "Another structure of this formula, one from Alexandria in space group Immm, lies 47 meV per atom below the crystal.", "The magnetic order is undecided, since the lowest states are too close to rank with confidence. DFT often gives a metal weak moments that the real one lacks, so this one's may not be real."]}, "run_times": {"this_property": ["Our DFT code, r²SCAN single point with Bader charges (10 atoms, 400 k-points, spin-polarised): 41 s on 4 vCPUs (AMD EPYC)."]}}